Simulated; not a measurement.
{"formula": "K2CaZr(C2O4)4·8H2O", "space_group": "I-4", "property": "electronic permittivity and Born charges", "method": {"name": "HSE06 perturbation theory, with the ions held, on the structure from r²SCAN+rVV10", "program": "dft", "known_error": "In our tests of HSE06 on 19 crystals without moments, the electronic permittivity was typically 2% from the measured one, and at worst 35% too low, but no tested crystal was molecular or hydrogen-bonded."}, "notes": ["The indices and the reflectance, at normal incidence, hold well below the gap and above the vibrations, and the polarisability is by Clausius and Mossotti's relation. A single permittivity is a mean over directions, and the single index and the reflectance follow from the mean electronic permittivity. The principal indices are listed lowest first, and the birefringence is their spread.", "Tensors have x along a and y in the plane of a and b, and a Born tensor is that of the atom at its site's listed position, with a row for each direction of the field. An element's sites are numbered in the structure's order.", "The structure's stability wasn't tested in HSE06.", "The remaining notes are on the crystal's structure and ground state.", "The gap in r²SCAN+rVV10 is typically 20 to 30% too narrow, by our tests."], "values": {"electronic_permittivity": 2.33, "refractive_index": 1.53, "principal_refractive_indices": [1.527, 1.527, 1.527], "birefringence": 0.001, "reflectance_below_the_gap": 0.044, "electronic_polarisability_Å3_per_formula_unit": 40.5, "electronic_permittivity_tensor": [[2.33, 0, 0], [0, 2.33, 0], [0, 0, 2.33]], "born_charges_e": [{"site": "K1", "mean": 1.26, "tensor": [[1.26, 0.02, 0], [-0.02, 1.26, 0], [0, 0, 1.27]]}, {"site": "K2", "mean": 1.2, "tensor": [[1.12, 0, 0], [0, 1.12, 0], [0, 0, 1.36]]}, {"site": "Ca", "mean": 2.62, "tensor": [[2.96, 0.05, 0], [-0.05, 2.96, 0], [0, 0, 1.92]]}, {"site": "Zr", "mean": 4.87, "tensor": [[5.44, 0.08, 0], [-0.08, 5.44, 0], [0, 0, 3.72]]}, {"site": "H1", "mean": 0.52, "tensor": [[0.53, -0.02, -0.22], [-0.05, 0.31, 0], [-0.28, -0.13, 0.74]]}, {"site": "H2", "mean": 0.49, "tensor": [[0.48, 0.02, 0.2], [0.05, 0.33, 0.14], [0.22, 0.16, 0.65]]}, {"site": "H3", "mean": 0.53, "tensor": [[0.34, -0.1, 0.15], [-0.12, 0.48, -0.25], [0.16, -0.24, 0.78]]}, {"site": "H4", "mean": 0.54, "tensor": [[0.35, -0.18, -0.15], [-0.16, 0.51, 0.24], [-0.16, 0.23, 0.75]]}, {"site": "C1", "mean": 1.56, "tensor": [[0.45, -0.02, -0.09], [0.06, 2.82, 0.62], [-0.01, 1.07, 1.43]]}, {"site": "C2", "mean": 1.58, "tensor": [[0.44, 0.13, 0.04], [0.15, 2.99, -0.79], [-0.01, -0.62, 1.3]]}, {"site": "O1", "mean": -1.38, "tensor": [[-0.68, 0.01, 0.2], [0.01, -1.87, -0.82], [0.16, -0.63, -1.6]]}, {"site": "O2", "mean": -1.58, "tensor": [[-0.68, -0.1, -0.14], [-0.1, -2.72, 0.68], [-0.11, 0.44, -1.35]]}, {"site": "O3", "mean": -1.43, "tensor": [[-0.58, 0, 0.05], [-0.05, -2.5, -0.35], [0.01, -0.82, -1.2]]}, {"site": "O4", "mean": -1.29, "tensor": [[-0.6, -0.09, -0.05], [-0.12, -2.35, -0.1], [0, 0.27, -0.92]]}, {"site": "O5", "mean": -1.02, "tensor": [[-0.93, 0.13, 0.04], [0.15, -0.79, -0.17], [0.08, -0.02, -1.35]]}, {"site": "O6", "mean": -1.01, "tensor": [[-0.92, 0.01, -0.05], [0.03, -0.8, 0.1], [-0.06, 0.03, -1.3]]}]}, "structure": {"cell": {"a": 11.294, "c": 8.66}, "sites": [["K", "2a", 0, 0, 0], ["K", "2c", 0, 0.5, 0.25], ["Ca", "2b", 0, 0, 0.5], ["Zr", "2d", 0, 0.5, 0.75], ["H", "8g", 0.0911, 0.2459, 0.2624], ["H", "8g", 0.0917, 0.7413, 0.9906], ["H", "8g", 0.1684, 0.7499, 0.1394], ["H", "8g", 0.1678, 0.2509, 0.1123], ["C", "8g", 0.0015, 0.2782, 0.5465], ["C", "8g", 0.0072, 0.7685, 0.7122], ["O", "8g", 0.0035, 0.2062, 0.4386], ["O", "8g", 0.005, 0.687, 0.8154], ["O", "8g", 0.0066, 0.3899, 0.5367], ["O", "8g", 0.016, 0.8755, 0.7341], ["O", "8g", 0.1469, 0.2951, 0.2057], ["O", "8g", 0.1478, 0.792, 0.044]], "relaxed_in": "r²SCAN+rVV10", "starting_structure": "a measured one from the Crystallography Open Database"}, "ground_state": {"method": "r²SCAN+rVV10", "program": "dft", "energy_above_hull_meV_per_atom": 35, "magnetic_order": "none"}, "run_times": {"this_property": ["HSE06 single point (52 atoms, 4 k-points): 14 s on 16 vCPUs (AMD EPYC).", "HSE06 DFPT permittivity and Born charges with their ground state (52 atoms, 4 k-points, further k-points of its own for the field's response): 2.5 min on 16 vCPUs (Intel Xeon).", "Together these used 44 vCPU-minutes."]}}